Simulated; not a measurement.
{"material": "amorphous SiO₂/largely crystalline HfO₂ with an oxide layer of 50% In and 50% U", "family": "dipole layers between amorphous silica and largely crystalline hafnia", "design": {"dopant": "U", "codopant": "In", "share": 50}, "added_cations_1e14_per_cm2": {"In": 3.63, "U": 3.63}, "method": "Learned potentials made this structure. NEP89 quenched the two films, and PET-MAD relaxed them, and then, with every mass set to 25 u, melted the middle of the stack at 5000 K, held it at 3200 K for 4.5 ps, cooled it to 1400 K in 9 ps and then to 100 K, and relaxed it. r²SCAN at 500 eV (PAW, Γ point, dipole correction) then relaxed it for up to 12 steps, towards 0.12 eV/Å. Atoms tagged 0 stayed where the potentials put them, and those tagged 2 moved as one body. The undoped stacks' and crystalline oxides' values were calculated beforehand in the DFT code, with the same PAW files. A threshold shift is the vacuum step of a blank, which is the same stack with a layer of HfO₂, less this stack's.", "check_against_measurements": "This method missed its check: for six elements, differences between mean shifts were 0.32 V off, where 0.25 was allowed and predicting no change gives 0.44. That supports a large change's direction, and not its size. The other quantities are unchecked. No measured shift was compared for In. No measured shift was compared for U.", "limits": "There is no silicon channel, gate metal or fixed charge, and the layer was put at the interface by hand. The potentials have no explicit long-range electrostatics. PET-MAD's energies favour large dipoles more than r²SCAN's do, so it probably exaggerates differences between layers. The slab's free faces can set its gap. The melt's height is fixed by an assumed volume for each oxide, which the added thickness mostly repeats.", "note": "This is one small glass. Its step scatters from glass to glass by 0.6 to 1.2 V, depending on the layer, so only the mean of many is a prediction. A state's shares are as the DFT code divides it among the atoms, and another division would give other shares.", "zero_of_the_shifts": "The blank only adds HfO₂ to HfO₂, which should shift nothing, yet its vacuum step lies 0.26 ± 0.05 V from that of the stack with no layer, for an unknown cause. So the zero of these shifts is unsure by about that much, and those from the blank were mostly more negative than the measured ones. This layer's mean shift is negative from the blank and positive from the stack with no layer, so the calculation doesn't show which way it moves a threshold.", "threshold_shift_of_all_cells_V": {"mean": -0.14, "standard_error": 0.062, "cells": 125, "mean_from_the_stack_with_no_layer": 0.115}, "r2SCAN": {"vacuum_step_hafnia_less_silica_eV": -2.192, "slab_gap_eV": 1.837, "highest_filled_state_shares": {"O": 0.78, "Si": 0.0, "Hf": 0.02, "In": 0.0, "U": 0.19}, "lowest_empty_state_shares": {"O": 0.14, "Si": 0.0, "Hf": 0.01, "In": 0.0, "U": 0.85}, "threshold_shift_V": 0.764, "largest_force_left_eV_per_angstrom": 0.517, "dopants": {"In": {"effective_coordination_number": 5.35, "oxygen_bond_angstrom": 2.165, "share_of_its_oxygens_on_Si": 0.1, "share_of_its_oxygens_on_Hf": 0.75}, "U": {"effective_coordination_number": 4.34, "oxygen_bond_angstrom": 1.994, "share_of_its_oxygens_on_Si": 0.17, "share_of_its_oxygens_on_Hf": 0.44}}, "Si_O_Si_bridges": 45, "oxygens_on_one_Si": 6, "O_O_bonds": 0}, "structure_from_the_learned_potentials": {"cell_angstrom": [10.5, 10.5, 30.0], "elements": "O Si Si Si O O O Si O O O Si Si O Si O Si Si Si O Si O O Si O O O Si Si O O O O O Si O O Si O O Si O O O O Si O O Si O O O O Si O Si O O O Si Si O O Si O O O O O O O O O O O O O O O Hf O O O Hf O O O Hf O O Hf O Hf O O O O Hf O O O Hf O O Hf O O Hf Hf Hf O O O Hf O Hf O O O O O Hf Hf Hf Hf O O O Hf Hf O O Hf O O O Hf Hf Hf O Hf O O O O In U O O O O O O O In U U O O O O U O O O In In O O O", "tags": "00111100000110111001000110100110001110100111110011010100111110001101111012212111111212121221211121122221122121122121221212122111122212221121222111111111111111111111111111", "positions_angstrom": [[3.377, 3.662, 6.035], [4.443, 4.417, 7.019], [7.26, 6.686, 9.186], [5.957, 2.387, 10.9], [1.813, 9.984, 17.137], [0.773, 5.551, 11.838], [4.053, 10.207, 8.483], [3.452, 9.07, 7.48], [10.32, 10.194, 5.848], [0.429, 7.787, 7.132], [9.6, 4.135, 7.346], [4.092, 7.447, 11.305], [4.997, 10.117, 9.832], [0.727, 4.237, 5.391], [6.463, 3.217, 13.683], [5.046, 1.137, 10.406], [1.068, 7.125, 11.516], [1.226, 7.245, 8.48], [0.24, 4.218, 8.465], [2.585, 4.466, 13.437], [5.361, 7.169, 6.963], [0.87, 9.965, 8.303], [9.397, 2.346, 5.357], [9.733, 9.329, 12.747], [0.767, 1.198, 10.199], [4.699, 8.564, 6.576], [7.302, 2.76, 10.011], [9.644, 3.925, 5.759], [10.428, 0.563, 8.978], [2.593, 7.446, 11.929], [9.056, 10.404, 9.459], [4.219, 6.012, 6.896], [7.773, 5.666, 7.99], [6.551, 6.678, 5.971], [0.206, 1.515, 11.702], [5.067, 3.723, 10.9], [9.963, 3.695, 9.773], [0.819, 9.331, 6.803], [6.426, 2.173, 12.428], [2.749, 7.837, 8.318], [1.814, 3.294, 6.238], [8.334, 7.879, 9.444], [0.962, 2.794, 12.343], [2.936, 7.142, 18.626], [6.404, 4.775, 13.128], [1.712, 4.226, 12.097], [6.019, 4.172, 6.626], [0.948, 5.666, 8.576], [8.089, 9.332, 10.142], [6.578, 9.751, 9.778], [9.992, 1.498, 7.725], [0.128, 7.984, 12.504], [1.41, 1.772, 5.827], [3.96, 4.531, 10.08], [2.364, 9.515, 6.352], [7.235, 5.285, 6.481], [9.939, 4.868, 14.896], [2.532, 4.083, 10.699], [0.778, 7.657, 10.003], [8.701, 3.236, 10.717], [7.507, 5.59, 12.198], [4.112, 3.984, 8.543], [5.928, 7.349, 8.491], [10.37, 1.303, 6.143], [6.988, 6.068, 10.67], [9.164, 1.925, 11.531], [1.483, 3.366, 7.835], [8.464, 9.344, 11.727], [4.281, 8.92, 10.643], [8.206, 6.713, 13.079], [4.146, 6.138, 10.309], [8.346, 4.826, 5.364], [7.091, 1.335, 19.012], [3.403, 5.353, 22.825], [10.402, 0.102, 22.822], [8.027, 3.992, 17.099], [6.902, 7.88, 22.635], [6.143, 4.198, 19.587], [8.792, 9.582, 17.241], [3.222, 2.714, 20.442], [5.165, 6.623, 20.774], [6.776, 8.102, 15.295], [5.116, 10.215, 14.095], [10.403, 3.879, 24.211], [1.604, 1.471, 20.961], [8.651, 2.585, 24.582], [8.765, 3.883, 20.014], [1.652, 1.216, 23.105], [10.31, 1.38, 18.927], [5.151, 7.838, 24.59], [3.403, 3.878, 24.208], [2.932, 2.823, 15.983], [5.154, 1.215, 23.105], [5.034, 0.5, 16.937], [8.619, 6.697, 21.058], [8.696, 1.428, 21.02], [3.401, 2.626, 22.621], [5.128, 8.233, 14.319], [5.145, 1.803, 20.9], [1.656, 5.025, 24.641], [3.402, 0.1, 22.819], [8.652, 6.471, 23.122], [1.652, 2.585, 24.575], [5.068, 4.606, 16.877], [8.893, 5.265, 18.39], [8.653, 10.282, 24.639], [10.403, 5.355, 22.829], [7.071, 2.662, 20.48], [10.401, 9.135, 24.217], [7.364, 8.053, 17.144], [2.406, 9.512, 20.265], [5.152, 2.584, 24.577], [10.395, 2.63, 22.624], [8.69, 10.431, 19.14], [5.153, 5.024, 24.64], [1.546, 0.196, 19.001], [10.393, 7.882, 22.636], [8.65, 7.839, 24.597], [0.019, 9.334, 19.277], [6.901, 2.628, 22.622], [5.089, 9.166, 20.49], [8.652, 1.218, 23.107], [6.901, 7.986, 20.487], [5.154, 6.467, 23.118], [6.904, 3.877, 24.21], [3.593, 4.368, 19.249], [0.768, 7.799, 15.75], [10.438, 6.441, 19.026], [2.549, 7.563, 16.57], [3.402, 9.133, 24.214], [6.904, 5.353, 22.827], [1.654, 10.28, 24.636], [10.288, 7.772, 20.533], [5.151, 10.28, 24.636], [1.65, 7.839, 24.589], [8.654, 5.026, 24.643], [3.39, 7.908, 20.508], [10.353, 2.687, 20.478], [6.902, 9.133, 24.216], [1.632, 6.884, 21.049], [1.652, 6.468, 23.119], [6.903, 0.1, 22.822], [3.4, 7.878, 22.633], [8.532, 9.181, 20.71], [3.695, 8.872, 15.637], [10.49, 9.811, 16.017], [3.616, 4.478, 15.299], [3.984, 6.448, 15.012], [3.325, 1.356, 18.973], [8.55, 4.416, 11.78], [5.087, 2.977, 14.538], [5.14, 7.401, 12.519], [7.811, 2.917, 14.53], [2.496, 0.677, 14.306], [1.642, 5.221, 18.679], [5.208, 5.624, 18.59], [9.47, 3.27, 15.848], [2.288, 5.526, 16.667], [7.284, 6.649, 18.865], [9.365, 9.162, 14.321], [10.495, 4.149, 17.701], [3.871, 0.661, 15.45], [8.73, 6.67, 16.729], [0.182, 0.15, 12.575], [6.888, 9.252, 18.785], [9.456, 6.951, 14.71], [5.229, 0.275, 19.128], [10.065, 1.429, 15.942], [1.426, 3.9, 20.311], [5.284, 7.242, 17.492]]}, "structure_after_r2SCAN": {"cell_angstrom": [10.5, 10.5, 30.0], "elements": "O Si Si Si O O O Si O O O Si Si O Si O Si Si Si O Si O O Si O O O Si Si O O O O O Si O O Si O O Si O O O O Si O O Si O O O O Si O Si O O O Si Si O O Si O O O O O O O O O O O O O O O Hf O O O Hf O O O Hf O O Hf O Hf O O O O Hf O O O Hf O O Hf O O Hf Hf Hf O O O Hf O Hf O O O O O Hf Hf Hf Hf O O O Hf Hf O O Hf O O O Hf Hf Hf O Hf O O O O In U O O O O O O O In U U O O O O U O O O In In O O O", "tags": "00111100000110111001000110100110001110100111110011010100111110001101111012212111111212121221211121122221122121122121221212122111122212221121222111111111111111111111111111", "positions_angstrom": [[3.377, 3.662, 6.035], [4.443, 4.417, 7.019], [7.26, 6.688, 9.167], [5.891, 2.434, 10.932], [1.468, 10.382, 16.825], [0.638, 5.628, 11.758], [4.053, 10.207, 8.483], [3.452, 9.07, 7.48], [10.32, 10.194, 5.848], [0.429, 7.787, 7.132], [9.6, 4.135, 7.346], [4.025, 7.444, 11.194], [4.974, 10.141, 9.83], [0.727, 4.237, 5.391], [6.326, 3.333, 13.7], [5.034, 1.144, 10.449], [0.995, 7.194, 11.479], [1.226, 7.245, 8.48], [0.24, 4.218, 8.465], [2.469, 4.592, 13.284], [5.361, 7.169, 6.963], [0.87, 9.965, 8.303], [9.397, 2.346, 5.357], [9.624, 9.37, 12.693], [0.737, 1.182, 10.227], [4.699, 8.564, 6.576], [7.198, 2.844, 10.008], [9.644, 3.925, 5.759], [10.428, 0.563, 8.978], [2.542, 7.447, 11.873], [9.035, 10.411, 9.403], [4.219, 6.012, 6.896], [7.773, 5.666, 7.99], [6.551, 6.678, 5.971], [0.111, 1.549, 11.69], [4.928, 3.726, 10.963], [9.914, 3.722, 9.764], [0.819, 9.331, 6.803], [6.396, 2.271, 12.465], [2.749, 7.837, 8.318], [1.814, 3.294, 6.238], [8.328, 7.887, 9.404], [0.794, 2.892, 12.273], [2.602, 7.587, 18.383], [6.359, 4.863, 13.12], [1.553, 4.289, 11.973], [6.019, 4.172, 6.626], [0.948, 5.666, 8.576], [8.058, 9.346, 10.066], [6.541, 9.754, 9.739], [9.992, 1.498, 7.725], [0.1, 8.085, 12.478], [1.41, 1.772, 5.827], [3.882, 4.529, 10.054], [2.364, 9.515, 6.352], [7.235, 5.285, 6.481], [9.793, 4.895, 15.227], [2.412, 4.123, 10.61], [0.726, 7.709, 9.968], [8.631, 3.262, 10.681], [7.488, 5.615, 12.175], [4.112, 3.984, 8.543], [5.928, 7.349, 8.491], [10.37, 1.303, 6.143], [6.979, 6.077, 10.652], [9.065, 1.906, 11.437], [1.483, 3.366, 7.835], [8.393, 9.365, 11.654], [4.219, 8.957, 10.631], [8.215, 6.729, 13.048], [4.074, 6.138, 10.216], [8.346, 4.826, 5.364], [6.667, 1.892, 18.612], [2.963, 5.879, 22.459], [9.962, 0.628, 22.456], [7.763, 4.44, 17.115], [6.462, 8.406, 22.269], [5.828, 4.762, 19.231], [8.452, 10.063, 16.941], [2.788, 3.184, 20.146], [4.728, 7.171, 20.448], [6.418, 8.4, 15.034], [4.928, 10.426, 13.722], [9.963, 4.405, 23.845], [1.103, 1.975, 20.528], [8.211, 3.111, 24.216], [8.257, 4.477, 20.011], [1.212, 1.742, 22.738], [9.796, 1.948, 18.389], [4.712, 8.364, 24.224], [2.963, 4.404, 23.841], [2.663, 3.054, 15.764], [4.714, 1.741, 22.739], [4.678, 0.736, 16.578], [8.214, 7.189, 20.609], [8.313, 1.938, 20.6], [2.961, 3.153, 22.255], [4.81, 8.46, 14.017], [4.723, 2.294, 20.556], [1.216, 5.552, 24.275], [2.962, 0.626, 22.453], [8.212, 6.997, 22.756], [1.212, 3.111, 24.209], [4.843, 4.993, 16.624], [8.447, 5.903, 18.459], [8.213, 10.808, 24.272], [9.963, 5.881, 22.463], [6.643, 3.165, 20.147], [9.962, 9.661, 23.851], [7.038, 8.539, 16.831], [2.054, 10.076, 19.79], [4.712, 3.11, 24.211], [9.955, 3.156, 22.258], [8.246, 10.969, 18.848], [4.713, 5.55, 24.274], [1.142, 0.769, 18.577], [9.954, 8.408, 22.27], [8.21, 8.365, 24.231], [-0.398, 9.993, 19.052], [6.461, 3.154, 22.256], [4.686, 9.734, 20.148], [8.212, 1.744, 22.741], [6.432, 8.554, 20.143], [4.715, 6.993, 22.752], [6.464, 4.403, 23.844], [3.245, 4.864, 19.073], [0.539, 7.954, 15.648], [10.044, 7.092, 18.697], [2.401, 7.84, 16.26], [2.963, 9.66, 23.848], [6.464, 5.88, 22.461], [1.214, 10.806, 24.27], [9.868, 8.388, 20.21], [4.711, 10.806, 24.27], [1.21, 8.365, 24.223], [8.214, 5.552, 24.276], [2.99, 8.494, 20.194], [9.949, 3.322, 19.974], [6.463, 9.659, 23.85], [1.209, 7.445, 20.687], [1.213, 6.994, 22.753], [6.463, 0.626, 22.456], [2.96, 8.404, 22.267], [8.084, 9.699, 20.407], [3.247, 9.227, 15.128], [10.209, 10.049, 15.774], [3.367, 4.714, 15.147], [3.617, 6.735, 14.778], [2.908, 1.913, 18.59], [8.5, 4.4, 11.795], [4.86, 3.139, 14.428], [5.09, 7.377, 12.392], [7.521, 3.03, 14.762], [2.56, 1.202, 13.624], [1.264, 5.825, 18.616], [4.731, 6.126, 18.311], [9.065, 3.347, 16.206], [2.149, 5.771, 16.614], [6.745, 7.207, 18.55], [9.132, 9.215, 14.226], [10.081, 4.505, 18.168], [3.667, 0.979, 14.978], [8.351, 7.064, 16.616], [0.063, 0.217, 12.617], [6.482, 9.784, 18.437], [9.354, 6.941, 14.732], [4.791, 0.809, 18.712], [10.018, 1.808, 15.609], [1.108, 4.459, 20.242], [4.752, 7.695, 17.102]]}, "run_times": ["melt and quench of 2 cells with the learned potential PET-MAD, 64 runs (170 atoms): 2,720 to 5,560 s each on 4 vCPUs (AMD EPYC, Intel Xeon).", "r²SCAN relaxation, 128 runs (170 atoms): 458 to 3,159 s each on 16 vCPUs (AMD EPYC, Intel Xeon).", "HSE06 single point, 4 runs (170 atoms): 828 to 1,350 s each on 16 vCPUs (AMD EPYC, Intel Xeon)."]}